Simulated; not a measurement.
{"formula": "CsTa3O6(SeO3)2", "space_group": "P-3m1", "property": "the band gap in the modified Becke–Johnson potential, a semilocal stand-in for a hybrid", "method": {"name": "the mBJ potential, starting from the crystal as relaxed in r²SCAN", "program": "VASP 6.6.1", "run_in": "mBJ", "in_general": "Tran and Blaha's potential (2009) is made for gaps. It is self-consistent on the ground state's structure and magnetic order, without spin–orbit coupling. In our tests against measured gaps, it erred by 0.2 eV without bias for 29 common s–p semiconductors, where r²SCAN was 0.55 too low. mBJ averaged 0.7 too low for wide-gap insulators, 0.4 for empty d shells and 1.3 for copper(I). Open d shells can be far off. VASP gives the potential and its levels, and our own scripts find the band edges.", "caveats": ["The authors of mBJ fitted its two parameters to the measured band gaps of 23 solids, and this crystal may have been among them."]}, "structure": {"cell": {"a": 5.549, "c": 10.662}, "sites": [["Cs", "1a", 0, 0, 0], ["Ta", "1b", 0, 0, 0.5], ["Ta", "2d", "1/3", "2/3", 0.3016], ["Se", "2d", "1/3", "2/3", 0.7501], ["O", "6i", 0.1658, 0.8342, 0.3918], ["O", "6i", 0.4925, 0.5075, 0.8233]], "relaxed_in": "r²SCAN", "starting_structure": "a measured one from the Crystallography Open Database"}, "values": {"band_gap_in_mBJ_in_eV": 4.05, "excess_of_the_least_direct_gap_over_the_band_gap_in_mBJ_in_eV": 0}, "notes_on_the_results": {"notes": ["Band gap in mBJ, by VASP, on the structure that r²SCAN gave: 4.05 eV, direct, at Γ.", "The potential's strength c, which follows from the cell's mean of |∇ρ|/ρ, is 1.44. Becke and Johnson's own potential has c = 1.", "Band gap in r²SCAN itself, by our DFT code in the ground state: 3.16 eV, direct, at Γ."]}, "run_times": {"this_calculation": ["VASP, mBJ ground state and band-edge search (18 atoms, 48 k-points): 2.4 min on 16 vCPUs (AMD EPYC)."]}}